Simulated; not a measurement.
{"formula": "Co3AlO6", "space_group": "C2/m", "property": "orbital make-up of the electronic states", "method": {"name": "r²SCAN+U (U = 2.3 eV on Co), with Löwdin's projections of the states", "program": "our DFT code", "known_error": "In our tests on eleven compounds of Cr to Ni, VASP's U, which acts on other orbitals than our DFT code's, gave the d states 1 to 9 points more of the valence edge, in one made the lowest empty state another band's, and moved the d states' centre up by up to 0.4 eV and the anion's p down by up to 0.6 in the five where those were compared, while another choice of orbitals often changes a share by 10 to 60% of itself."}, "notes": ["Our DFT code projects the states on free atoms' orbitals, made orthogonal by Löwdin's method, and our own script averages over energy, so counts and shares are approximate.", "A shell's centre is the mean energy of the middle 80% of its filled states, over all its element's atoms, and its marks are the means around their 10% and 90% points. Its count includes its share of the bonds, so a formally empty shell has one too.", "What a shell has below the lowest energy that is counted, as in the 2s bands of N, O and F, is left out, so its count can be short.", "Energies are from the Fermi level, and states are counted down to −12 eV. A shell may have gaps between its marks, so its centre is a mean and needn't be a level. Weight in a distant band can pull a mark far out, and the centre too.", "The U lowers the filled states of the shell that it acts on and raises the empty ones, so these figures depend on its size.", "Densities of states are of both spins, and are converged to about 5%, except beside narrow peaks and in dips. Those at the Fermi level are averaged over about 0.1 eV, so beside a steep edge they take in its tail.", "The rest of the states lies in shells that aren't named, such as most elements' outer s, or in no orbital, as between the atoms. Most metals' empty p shells aren't projected on, so their neighbours' counts and shares take in part of that weight.", "The remaining notes are on the crystal's structure and ground state.", "r²SCAN+U can choose the wrong magnetic order, or give one to a crystal that really has none."], "caution": "The crystal's structure or ground state is in some doubt; see the notes after the results.", "values": {"filled_shells": {"Co 3d": {"electrons_per_atom": 7.0, "centre_eV": -3.46, "lower_mark_eV": -6.7, "upper_mark_eV": -1.1}, "Al 3p": {"electrons_per_atom": 0.6, "centre_eV": -5.11, "lower_mark_eV": -6.9, "upper_mark_eV": -2.2}, "O 2p": {"electrons_per_atom": 5.1, "centre_eV": -3.82, "lower_mark_eV": -6.6, "upper_mark_eV": -1.3}}, "states_at_the_fermi_level_per_eV_per_atom": 0.13, "mean_states_per_eV_per_atom_in_ranges_from_the_fermi_level": {"−1.5 to 0 eV": 0.53, "−0.3 to 0 eV": 0.15, "0 to 0.3 eV": 0.096, "0 to 1.5 eV": 0.12}, "shares_at_the_fermi_level_percent": {"O 2p": 49, "Co 3d": 49, "the rest": 2}, "states_at_the_fermi_level_per_eV_per_atom_of_its_element": {"Co 3d": 0.2, "Al 3p": 0.004, "O 2p": 0.1}}, "structure": {"cell": {"a": 9.801, "b": 5.733, "c": 13.833, "beta": 90.48}, "sites": [["Co", "4e", 0.25, 0.25, 0], ["Co", "4i", 0.0119, 0, 0.8805], ["Co", "4i", 0.3313, 0, 0.7922], ["Co", "4i", 0.3398, 0, 0.547], ["Co", "8j", 0.0848, 0.2489, 0.6656], ["Al", "4i", 0.1637, 0, 0.3371], ["Al", "4i", 0.3341, 0, 0.1665], ["O", "4i", -0.0019, 0, 0.2611], ["O", "4i", 0.1631, 0, 0.5972], ["O", "4i", 0.1799, 0, 0.0797], ["O", "4i", 0.317, 0, 0.9294], ["O", "4i", 0.3329, 0, 0.4071], ["O", "4i", 0.4811, 0, 0.2541], ["O", "8j", 0.0805, 0.238, 0.4048], ["O", "8j", 0.1003, 0.2645, 0.9126], ["O", "8j", 0.2446, 0.2829, 0.7458]], "relaxed_in": "r²SCAN+U (U = 2.3 eV on Co)", "starting_structure": "a calculated one from the Materials Project"}, "ground_state": {"method": "r²SCAN+U", "program": "our DFT code", "energy_above_hull_meV_per_atom": 109, "magnetic_order": "ferromagnetic"}, "notes_on_the_results": {"notes": ["Within 1.5 eV of the Fermi level the density of states, per eV and atom and averaged over about 0.1 eV, is highest (1.10) at the lower end of that range. Within 1.5 eV of the Fermi level it is lowest (0.052) at +1.15 eV.", "The remaining notes are on the crystal's structure and ground state.", "In its magnetic order, a distortion strains the crystal by up to 0.3% and shifts atoms by up to 0.03 Å, which is averaged out in the structure that is given.", "The electrons with a U may settle in several states, and this is the lowest that a search found in this cell.", "The crystal comes out as a metal with its U, which suits insulators: a U favours moments, and an order of charges or orbitals that would open a gap can be missed."]}, "run_times": {"this_property": ["Our DFT code, r²SCAN+U single point with density of states (40 atoms, 147 k-points, 845-point k-mesh for the density of states, spin-polarised): 19 min on 16 vCPUs (Intel Xeon)."]}}